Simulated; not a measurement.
{"formula": "LaCuP", "space_group": "P-6m2", "property": "a calculation that gave no result", "of": {"calculation": "magnetocrystalline anisotropy", "settings": {"functional": "r2SCAN", "self-consistent": false}}, "method": {"name": "magnetocrystalline anisotropy, for the crystal as relaxed in r²SCAN", "program": "dft"}, "caution": "The crystal's structure or ground state is in some doubt; see the notes after the results.", "structure": {"cell": {"a": 4.032, "c": 4.282}, "sites": [["La", "1a", 0, 0, 0], ["Cu", "1d", "1/3", "2/3", 0.5], ["P", "1f", "2/3", "1/3", 0.5]], "relaxed_in": "r²SCAN", "starting_structure": "a calculated one from the Alexandria database"}, "ground_state": {"method": "r²SCAN", "program": "dft", "energy_above_hull_meV_per_atom": 101, "magnetic_order": "ferromagnetic", "kind_of_order_is_decided_in_this_method": false}, "notes_on_the_results": {"notes": ["The anisotropy is not settled, since the spins' response to spin–orbit coupling could not be solved.", "The remaining notes are on the crystal's structure and ground state.", "Another structure of this formula, one from Alexandria in space group P6_3/mmc, lies 15 meV per atom below the crystal.", "The magnetic order is undecided, since a rougher run with opposed spins, which are slight within the atomic spheres, ended near or below parallel spins and wasn't followed up. DFT often gives a metal weak moments that the real one lacks, so this one's may not be real."]}, "run_times": {"this_calculation": ["r²SCAN single point with force-theorem magnetic anisotropy, stopped by an error (3 atoms, 9×9×9 k-mesh, spin-polarised): 18 s on 16 vCPUs (AMD EPYC)."]}}